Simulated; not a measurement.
{"formula": "ZnAl2S4", "space_group": "I-4", "property": "Bader charges", "method": {"name": "r²SCAN, with Bader's analysis of the density", "program": "our DFT code", "known_error": "In our tests on over 100 crystals, our DFT code's and VASP's mean charges of an element differed by 0.01 e in the median, and by about 0.3 e at most, in perchlorates, where our DFT code's match a calculation with all the electrons."}, "notes": ["A Bader charge is not an oxidation state: in a salt it's usually smaller, and in an alloy it also counts how the atoms share the space.", "Our own script averages the atoms' charges, and gives any maximum of the density on a bond between two like atoms of a non-metal or metalloid to those atoms.", "The remaining notes are on the crystal's structure and ground state.", "The gap in r²SCAN is typically 20 to 30% too narrow, by our tests."], "values": {"mean_charges_e": {"Zn": 0.97, "Al": 2.35, "S": -1.42}, "mean_basin_volumes_Å3": {"Zn": 13.2, "Al": 5.2, "S": 30.6}}, "structure": {"cell": {"a": 5.314, "c": 10.348}, "sites": [["Zn", "2a", 0, 0, 0], ["Al", "2b", 0, 0, 0.5], ["Al", "2c", 0, 0.5, 0.25], ["S", "8g", 0.2434, 0.2433, 0.6291]], "relaxed_in": "r²SCAN", "starting_structure": "a calculated one from the Open Quantum Materials Database"}, "ground_state": {"method": "r²SCAN", "program": "our DFT code", "energy_above_hull_meV_per_atom": 0, "magnetic_order": "none"}, "run_times": {"this_property": ["Our DFT code, r²SCAN single point with Bader charges (7 atoms, 245 k-points): 13 s on 4 vCPUs (AMD EPYC)."]}}